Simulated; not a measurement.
{"formula": "Tl3BiCl6", "space_group": "P4_2/m", "property": "phonon spectrum", "method": {"name": "harmonic phonons by finite displacements in r²SCAN+rVV10", "program": "Our DFT code for the forces and phonopy 4.13 for the interpolation, with our own scripts for the force constants and sums", "known_error": "In our tests of r²SCAN, 11 of 136 crystals with a measured structure had an imaginary mode, and in 7 crystals whose lowest mode was at 20i to 73i cm⁻¹, VASP's lay within 9 cm⁻¹ of it."}, "notes": ["The force constants are from frozen waves at 6 distinct wavevectors, on a superlattice that is at least 14 Å across.", "The LO–TO splitting is from Born charges and ε∞ found by perturbation theory in our DFT code with r²SCAN.", "The zone's boundary is listed only where a wave doubles the cell.", "The dispersion's lines are in the reciprocal axes of the conventional cell, and run from Γ up to the wave that doubles the primitive cell. A point with * is interpolated, which is least sure for the lowest branches, and can make a real mode imaginary. At ζ = 0 the longitudinal modes have their shift for that direction.", "A negative frequency is an imaginary one.", "The vibrations are calculated without spin–orbit coupling, which can shift them with such heavy atoms.", "The remaining notes are on the crystal's structure and ground state.", "Without spin–orbit coupling, the gap in r²SCAN+rVV10 of a compound of Pb, Bi or Po can be far wider than the real one, as it is in PbTe and Bi₂Te₃.", "With spin–orbit coupling a gap in r²SCAN+rVV10 is usually too narrow, so it needn't be nearer the real one than the gap without."], "caution": "Some of these results are doubtful; see the notes after them.", "structure": {"cell": {"a": 8.875, "c": 7.368}, "sites": [["Tl", "2a", 0, 0, 0], ["Tl", "4j", 0.4166, 0.2327, 0], ["Bi", "2c", 0, 0.5, 0], ["Cl", "4j", 0.2982, 0.5659, 0], ["Cl", "8k", 0.0676, 0.294, 0.2573]], "relaxed_in": "r²SCAN+rVV10", "starting_structure": "a calculated one from the Materials Project"}, "values": {"has_imaginary_modes": true, "most_imaginary_frequency_cm-1": -19, "most_imaginary_at": "X", "highest_frequency_cm-1": 265, "optical_frequencies_at_gamma_cm-1": [-16, -16, -5, 11, 23, 23, 28, 28, 32, 32, 34, 34, 38, 38, 43, 43, 48, 52, 52, 53, 55, 57, 62, 62, 68, 74, 74, 84, 84, 85, 89, 89, 89, 98, 98, 101, 102, 105, 105, 118, 122, 122, 127, 141, 143, 166, 172, 172, 172, 190, 190, 219, 219, 224, 225, 262, 265], "frequencies_at_zone_boundary_cm-1": {"X": [-19, -17, 8, 10, 17, 19, 20, 25, 28, 31, 32, 32, 33, 35, 38, 39, 40, 44, 45, 45, 50, 52, 55, 58, 60, 62, 66, 66, 68, 74, 79, 83, 83, 83, 92, 100, 100, 105, 106, 108, 108, 108, 114, 125, 126, 131, 132, 144, 169, 177, 179, 186, 211, 213, 214, 219, 222, 239, 262, 263], "M": [-19, -11, 8, 8, 24, 25, 25, 26, 28, 28, 30, 30, 33, 33, 40, 40, 40, 44, 46, 51, 52, 52, 53, 55, 64, 64, 65, 66, 68, 70, 82, 82, 84, 84, 94, 97, 104, 108, 109, 109, 112, 113, 113, 116, 124, 130, 142, 142, 179, 179, 185, 192, 214, 214, 215, 217, 217, 242, 261, 261], "Z": [11, 11, 18, 18, 24, 24, 29, 29, 30, 30, 31, 31, 32, 32, 37, 37, 45, 45, 49, 49, 54, 54, 57, 57, 60, 60, 68, 68, 85, 85, 86, 86, 87, 87, 93, 93, 97, 97, 101, 101, 107, 107, 122, 122, 124, 124, 135, 135, 173, 173, 180, 180, 213, 213, 223, 223, 227, 227, 258, 258], "R": [13, 15, 24, 25, 25, 26, 26, 26, 27, 30, 31, 32, 35, 35, 41, 41, 41, 44, 44, 49, 52, 53, 56, 57, 57, 65, 70, 72, 82, 82, 84, 86, 87, 91, 94, 94, 98, 100, 101, 102, 108, 109, 121, 125, 125, 127, 127, 136, 167, 170, 176, 180, 211, 213, 220, 223, 224, 234, 257, 259], "A": [18, 18, 23, 23, 26, 26, 29, 29, 32, 32, 34, 34, 34, 34, 38, 38, 42, 42, 44, 44, 48, 48, 57, 57, 64, 64, 72, 72, 84, 84, 87, 87, 90, 90, 91, 91, 104, 104, 109, 109, 110, 110, 113, 113, 120, 120, 127, 127, 172, 172, 192, 192, 197, 197, 216, 216, 234, 234, 258, 258]}, "dispersion_cm-1": {"(ζ, 0, 0)": {"ζ = 0": [-16, -16, -5, 0, 0, 0, 11, 23, 24, 28, 28, 32, 32, 34, 34, 38, 38, 43, 43, 48, 52, 53, 55, 57, 61, 62, 68, 68, 74, 74, 84, 84, 85, 89, 89, 93, 98, 101, 102, 105, 105, 109, 118, 122, 127, 129, 141, 143, 166, 172, 172, 186, 190, 219, 219, 224, 225, 238, 262, 265], "ζ = 1/4*": [-18, -17, 6, 8, 11, 14, 22, 24, 27, 28, 29, 32, 33, 33, 33, 37, 40, 44, 44, 47, 52, 53, 54, 58, 61, 63, 66, 67, 71, 74, 82, 84, 85, 85, 92, 99, 100, 101, 103, 106, 107, 109, 118, 121, 127, 129, 138, 143, 168, 174, 174, 188, 195, 217, 219, 221, 224, 239, 261, 265], "ζ = 1/2": [-19, -17, 8, 10, 17, 19, 20, 25, 28, 31, 32, 32, 33, 35, 38, 39, 40, 44, 45, 45, 50, 52, 55, 58, 60, 62, 66, 66, 68, 74, 79, 83, 83, 83, 92, 100, 100, 105, 106, 108, 108, 108, 114, 125, 126, 131, 132, 144, 169, 177, 179, 186, 211, 213, 214, 219, 222, 239, 262, 263]}, "(ζ, ζ, 0)": {"ζ = 0": [-16, -16, -5, 0, 0, 0, 11, 23, 24, 28, 28, 32, 32, 34, 34, 38, 38, 43, 43, 48, 52, 53, 55, 57, 61, 62, 68, 68, 74, 74, 84, 84, 85, 89, 89, 93, 98, 101, 102, 105, 105, 109, 118, 122, 127, 129, 141, 143, 166, 172, 172, 186, 190, 219, 219, 224, 225, 238, 262, 265], "ζ = 1/4*": [-18, -15, 6, 9, 17, 17, 24, 27, 28, 28, 32, 33, 33, 34, 35, 37, 38, 44, 45, 46, 49, 52, 55, 59, 60, 63, 65, 66, 71, 71, 82, 83, 83, 85, 92, 100, 103, 104, 105, 107, 108, 108, 117, 123, 123, 132, 138, 142, 172, 175, 178, 191, 199, 217, 217, 218, 223, 239, 261, 264], "ζ = 1/2": [-19, -11, 8, 8, 24, 25, 25, 26, 28, 28, 30, 30, 33, 33, 40, 40, 40, 44, 46, 51, 52, 52, 53, 55, 64, 64, 65, 66, 68, 70, 82, 82, 84, 84, 94, 97, 104, 108, 109, 109, 112, 113, 113, 116, 124, 130, 142, 142, 179, 179, 185, 192, 214, 214, 215, 217, 217, 242, 261, 261]}, "(0, 0, ζ)": {"ζ = 0": [-16, -16, -5, 0, 0, 0, 23, 23, 25, 28, 28, 32, 32, 34, 38, 38, 43, 43, 48, 48, 52, 52, 53, 55, 57, 62, 62, 69, 74, 74, 84, 84, 89, 89, 89, 92, 98, 98, 102, 104, 105, 105, 118, 122, 122, 127, 141, 143, 172, 172, 172, 190, 190, 219, 219, 224, 225, 227, 262, 265], "ζ = 1/4*": [-10, -10, 13, 13, 19, 23, 25, 25, 29, 31, 32, 32, 32, 32, 36, 36, 42, 42, 45, 50, 55, 55, 55, 55, 61, 61, 63, 69, 78, 78, 83, 86, 88, 90, 90, 96, 96, 98, 100, 104, 104, 105, 122, 123, 123, 123, 138, 139, 172, 172, 185, 185, 189, 222, 222, 222, 226, 227, 259, 263], "ζ = 1/2": [11, 11, 18, 18, 24, 24, 29, 29, 30, 30, 31, 31, 32, 32, 37, 37, 45, 45, 49, 49, 54, 54, 57, 57, 60, 60, 68, 68, 85, 85, 86, 86, 87, 87, 93, 93, 97, 97, 101, 101, 107, 107, 122, 122, 124, 124, 135, 135, 173, 173, 180, 180, 213, 213, 223, 223, 227, 227, 258, 258]}}, "density_of_states": {"bin_width_cm-1": 20, "percent_of_modes": [5, 20, 13, 9, 12, 10, 8, 1, 4, 4, 5, 4, 2, 2], "percent_imaginary": 1.8}, "mean_frequency_cm-1": null, "zero_point_energy_meV_per_atom": null, "vibrational_entropy_J_per_K_mol_atoms": null, "isochoric_heat_capacity_J_per_K_mol_atoms": null}, "ground_state": {"method": "r²SCAN+rVV10", "program": "our DFT code", "energy_above_hull_meV_per_atom": 11, "magnetic_order": "none"}, "notes_on_the_results": {"notes": ["There are imaginary modes at 3 of the 6 wavevectors that were calculated. The lowest calculated mode is 19i cm⁻¹ at X. It has 51% of its kinetic energy on Cl and 46% on Tl, and moves the atoms mostly along c. Cl moves furthest. So the crystal would probably distort at 0 K, unless zero-point motion prevents it. Heat can make such a structure stable, which harmonic phonons can't show.", "The optical frequencies at Γ are without the shift of the longitudinal modes, which takes none above the highest.", "The sums over the modes don't count as values, since they need every mode to be real. With every imaginary mode, which is 1.8% of all, taken as a real one of the same size, the sums over the zone give a mean frequency of 95 cm⁻¹, a zero-point energy of 17.7 meV per atom, and at 298 K an entropy of 52.1 and a heat capacity of 24.3 J/(K·mol of atoms). The lowest gap in the spectrum runs from 144 to 166 cm⁻¹."]}, "run_times": {"this_property": ["Our DFT code, r²SCAN+rVV10 single point (20 atoms, 32 k-points): 22 s on 4 vCPUs (AMD EPYC).", "Our DFT code, r²SCAN+rVV10 single point, 84 runs: from 10 s (20 atoms, 32 k-points) to 67 s (40 atoms, 16 k-points) on 16 vCPUs, summing to 44 min.", "Our DFT code, r²SCAN DFPT permittivity and Born charges with their ground state (20 atoms, 3×3×3 k-mesh, further k-points of its own for the field's response): 30 s on 16 vCPUs (AMD EPYC).", "phonopy, phonon spectrum and thermal properties from given force constants (20 atoms): 5 s on 4 vCPUs (AMD EPYC).", "phonopy, phonon density of states from given force constants (20 atoms): 3 s on 4 vCPUs (AMD EPYC).", "phonopy, phonon dispersion from given force constants (20 atoms): 2 s on 4 vCPUs (AMD EPYC).", "Together these used 12 vCPU-hours."]}}